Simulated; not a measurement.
{"formula": "RuSi", "space_group": "Pm-3m", "property": "dilute substitutional solute", "of": {"solute": "Ag"}, "method": {"name": "r²SCAN supercell, relaxed in a fixed cell and corrected for its strain", "program": "dft", "known_error": "In pure non-magnetic metals, plain r²SCAN missed 22 measured heats of solution by 0.13 eV on average and up to 0.5, 32 changes of volume by 0.6 Å³ and up to 3.8, with transition metals' the worst, and 18 bindings with a vacancy by 0.07 eV and up to 0.2, and all three heats at saturation were 0.3 to 0.7 eV too high; no compound was checked."}, "notes": ["One atom of Ag took the place of one of Si or Ru in a supercell of 64 atoms that repeats every 10.1 Å, and the atoms were relaxed in the fixed cell. Each of two unlike sites was calculated.", "The remaining notes are on the crystal's structure and ground state.", "A real form can lie above another if it is made at high pressure or temperature. DFT can also misrank two forms, as r²SCAN puts rutile above anatase, and hcp Co above bcc."], "caution": "Some of these results are doubtful; see the notes after them.", "values": {"replaces": "Si", "heat_of_solution_from_its_element_eV": 0.97, "chemical_potential_of_the_replaced_atom_for_that_heat_from_its_element_eV": -1.3, "heat_of_solution_at_saturation_eV": 0.97, "change_of_volume_Å3_per_solute_atom": 5.1, "strongest_binding_with_a_neighbouring_vacancy_that_is_not_rare_at_that_chemical_potential_eV": null}, "structure": {"cell": {"a": 2.913}, "sites": [["Ru", "1a", 0, 0, 0], ["Si", "1b", 0.5, 0.5, 0.5]], "relaxed_in": "r²SCAN", "starting_structure": "a calculated one from the Materials Project"}, "ground_state": {"method": "r²SCAN", "program": "dft", "energy_above_hull_meV_per_atom": 10, "magnetic_order": "none"}, "notes_on_the_results": {"notes": ["With a lone vacancy of Si, a check fails. It seems to shift the Fermi level of so small a supercell, which can make its energy far too high. So any figure below for the binding energy is only as calculated, and doesn't count as a value.", "Its heat of solution on Si is 0.97 eV, counted from fcc Ag (space group Fm-3m). That is for the growth of the host that favours the solute most, with a chemical potential, counted from the element at 0 K, of −1.30 eV for Si, in equilibrium with elemental Ru. The heat would be 3.48 eV on Ru, in the growth that favours each. So those differences needn't be site preferences. The Ag prefers the site of Si to that of Ru by 3.28 eV where the host is grown poorest in Si, and the site of Si to that of Ru by 1.72 eV where it is poorest in Ru. None of the compounds of Ag that were calculated would form first in that growth, so the heat at saturation is the same. The higher the heat at saturation, the less dissolves.", "With the Ag on Si, relaxing moves the nearest atoms: 8 Ru by 0.11 Å outwards; 6 Si by 0.03 Å inwards. The Ag stays on the site, and as nearest neighbours has 8 Ru at 2.63 Å and 6 Si at 2.88 Å. By the cell's stress and the host's bulk modulus, each atom of Ag would swell the crystal by 5.1 Å³, or 41% of a mean atom's volume. For the fixed cell's strain, 0.02 eV has been taken off its energy there. The Ag has next to no moment.", "On Ru the Ag would change the volume by +6.5 Å³, and has 8 Si at 2.60 Å and 6 Ru at 2.92 Å.", "Its binding energy with a vacancy of Si at 2.91 Å is −0.65 eV, so they repel. There the Ag, which is on Si, moves 0.10 Å towards the empty site. With other neighbours it is 0.66 eV for Ru at 2.52 Å. Each is counted from the solute and the vacancy in cells of their own, with every cell corrected for its strain. A lone vacancy takes −0.85 eV on Si and 2.07 eV on Ru, in the growth for which the heat of solution is given. A kind that takes over 0.3 eV more than the cheapest is rare, and its binding doesn't count.", "With a vacancy of Ru at 2.52 Å, a check fails. It seems to shift the Fermi level of so small a supercell, which can make its energy far too high. That bears only on the figures for a pair that doesn't count.", "No site between the atoms was calculated. Each cell was relaxed again after the Ag, or a lone vacancy's neighbour, had been pushed 0.3 Å off its place, so that no symmetry could hold it. That gained no more than 0.02 eV. A lower form may still have been missed. Zero-point motion and the entropy of vibrations are left out.", "The remaining notes are on the crystal's structure and ground state.", "The crystal lies 10 meV per atom above another structure of this formula, one from the Materials Project in space group P2_13."]}, "run_times": {"this_property": ["Choice of a supercell: 3 s on 16 vCPUs (AMD EPYC).", "r²SCAN single point, 3 runs (2 atoms, 6,912 k-points): 5 to 6 s each on 4 vCPUs (AMD EPYC), summing to 16 s.", "r²SCAN single point, 14 runs: from 19 s (64 atoms, 3×3×3 k-mesh, spin-polarised) to 2.5 min (63 atoms, 6×6×6 k-mesh) on 16 vCPUs (AMD EPYC), summing to 12 min.", "r²SCAN relaxation in a fixed cell, 18 runs (3×3×3 k-mesh): from 13 s (64 atoms, 3 steps) to 1.9 min (63 atoms, 6 steps) on 16 vCPUs (AMD EPYC), summing to 15 min.", "Together these used 7.4 vCPU-hours.", "Its runs, timed or not, include those on the perfect crystal, but not any shared ones behind its elements' energies and its competing phases."]}}